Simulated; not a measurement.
{"formula": "In2GaCrCl6", "space_group": "R-3", "property": "band gap", "method": {"name": "HSE06, without phonons or spin–orbit coupling", "program": "dft", "known_error": "In our tests on 44 magnetic insulators of 3d metals, HSE06 missed the measured gap, mostly an edge of absorption, by 0.7 eV on average, and was usually too wide."}, "notes": ["Whether the gap is direct is judged in the zone of the magnetic cell, which is twice as large as the crystal's primitive cell and folds its bands.", "Excitations within a partly filled d shell can absorb light far below this gap.", "HSE06 with spin–orbit coupling isn't set up here for magnets.", "Spin–orbit coupling, which is left out, may change this gap.", "The remaining notes are on the crystal's structure and ground state.", "r²SCAN+U+rVV10 can choose the wrong magnetic order, or give one to a crystal that really has none."], "structure": {"cell": {"a": 7.622, "c": 15.493}, "sites": [["In", "6c", 0, 0, 0.2529], ["Ga", "3a", 0, 0, 0], ["Cr", "3b", 0, 0, 0.5], ["Cl", "18f", 0.0578, 0.4494, 0.2553]], "relaxed_in": "r²SCAN+U+rVV10 (U = 1 eV on Cr)", "starting_structure": "a calculated one from the Alexandria database"}, "values": {"band_gap_eV": 2.5, "gap_type": "indirect, but nearly direct", "least_direct_gap_eV": 2.53, "band_gap_with_spin_orbit_eV": null, "sizes_of_the_largest_moments_within_atomic_spheres_μB": {"Cr": 2.77}}, "ground_state": {"method": "r²SCAN+U+rVV10", "program": "dft", "energy_above_hull_meV_per_atom": 78, "band_gap_eV": 1.69, "magnetic_order": "antiferromagnetic"}, "run_times": {"this_property": ["HSE06 single point with band energies (20 atoms, 18 k-points, bands at 6 k-points, spin-polarised): 57 s on 32 vCPUs (Intel Xeon)."]}}